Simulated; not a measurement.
{"formula": "CuSnF6", "space_group": "P-1", "property": "electric field gradients and quadrupole couplings", "method": {"name": "r²SCAN", "program": "dft", "known_error": "In our tests on 74 crystals, none a known magnet or with a U, 83 quadrupole couplings lay typically 10% from the measured ones, but small ones can be far off, and in four salts with nearly degenerate d orbitals Fe's Mössbauer splittings were mostly 1.6 to 3 times too large."}, "notes": ["The gradients are for atoms at rest. Vzz is the tensor's principal value of largest size. A coupling is the size of eQVzz/h, for the isotope's tabulated quadrupole moment Q (Stone, IAEA, INDC(NDS)-0833, 2021). A site's number counts its element's sites in the structure's order.", "Spin–orbit coupling is left out, which can move the gradients at and beside Sn. In our tests it moved some heavy elements' by next to nothing, and Bi's in Bi₂Se₃ by over half.", "The gradients are those of the magnetic state, whose order, uneven filling of the orbitals or slight distortion can give a site a gradient or an asymmetry that the structure's symmetry forbids. Where it makes a site's atoms differ, the largest is given. An NQR line leaves out the hyperfine field of that order, which would split it.", "The remaining notes are on the crystal's structure and ground state.", "r²SCAN can choose the wrong magnetic order, or give one to a crystal that really has none."], "caution": "The crystal's structure or ground state is in some doubt; see the notes after the results.", "values": {"sites": {"Cu": {"Vzz_1e21_V_per_m2": -26.4, "asymmetry": 0.02, "Vzz_axis": "at 88° to its shortest bond (to F)", "isotope": "63Cu", "quadrupole_coupling_size_MHz": 140, "highest_NQR_line_MHz": 70.2}, "Sn": {"Vzz_1e21_V_per_m2": -10.0, "asymmetry": 0.08}, "F1": {"Vzz_1e21_V_per_m2": 14.6, "asymmetry": 0.29}, "F2": {"Vzz_1e21_V_per_m2": 14.3, "asymmetry": 0.28}, "F3": {"Vzz_1e21_V_per_m2": 14.3, "asymmetry": 0.15}}}, "structure": {"cell": {"a": 5.024, "b": 5.081, "c": 5.405, "alpha": 63.18, "beta": 89.67, "gamma": 62.09}, "sites": [["Cu", "1a", 0, 0, 0], ["Sn", "1f", 0.5, 0, 0.5], ["F", "2i", 0.1216, 0.1245, 0.2482], ["F", "2i", 0.2431, 0.1372, 0.7515], ["F", "2i", 0.4059, 0.4702, 0.2645]], "relaxed_in": "r²SCAN", "starting_structure": "a calculated one from the Materials Project"}, "ground_state": {"method": "r²SCAN", "program": "dft", "energy_above_hull_meV_per_atom": 0, "magnetic_order": "antiferromagnetic", "kind_of_order_is_decided_in_this_method": false}, "notes_on_the_results": {"notes": ["By Löwdin's projections, Cu's d orbitals hold 9.14 electrons, and dxy + dx²−y² − (dxz + dyz)/2 − dz² is −0.78, with z along the axis of Vzz. These counts move charge from anions to cations, so they compare only between sites with like neighbours, and to about 0.03 electron. A positive imbalance makes Vzz more positive, but uneven p orbitals, which aren't counted, often outweigh it.", "The remaining notes are on the crystal's structure and ground state.", "The crystal's relaxation began in space group R-3 with 8 atoms in the primitive cell, and didn't keep that symmetry.", "The magnetic order is undecided, since the lowest states are too close to rank with confidence.", "Without a U, the gap in r²SCAN of a compound with moments on an open d shell can be several times too narrow."]}, "run_times": {"this_property": ["r²SCAN single point with electric field gradients (16 atoms, 256 k-points, spin-polarised): 34 s on 16 vCPUs (AMD EPYC).", "r²SCAN single point (16 atoms, 256 k-points, spin-polarised): 55 s on 16 vCPUs (AMD EPYC).", "Together these used 24 vCPU-minutes."]}}